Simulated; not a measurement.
{"formula": "C4H5AgN4S2", "space_group": "P-1", "property": "Bader charges", "method": {"name": "r²SCAN+rVV10, with Bader's analysis of the density", "program": "our DFT code", "known_error": "In our tests on over 100 crystals, our DFT code's and VASP's mean charges of an element differed by 0.01 e in the median, and by about 0.3 e at most, in perchlorates, where our DFT code's match a calculation with all the electrons."}, "notes": ["Sites are numbered by element in the order of the structure's list, and are given only where an element's atoms differ by 0.05 e or more.", "A Bader charge is not an oxidation state: in a salt it's usually smaller, and in an alloy it also counts how the atoms share the space.", "Our own script averages the atoms' charges, and gives any maximum of the density on a bond between two like atoms of a non-metal or metalloid to those atoms.", "The remaining notes are on the crystal's structure and ground state.", "r²SCAN+rVV10 puts Cu's and Ag's filled d levels too high, so such a compound's gap is typically 0.6 to 1.1 eV too narrow, and can close."], "caution": "The crystal's structure or ground state is in some doubt; see the notes after the results.", "structure": {"cell": {"a": 7.574, "b": 7.357, "c": 7.813, "alpha": 80.87, "beta": 83.92, "gamma": 65.53}, "sites": [["Ag", "2i", 0.0693, 0.4032, 0.3428], ["C", "2i", 0.1867, 0.7992, 0.3857], ["C", "2i", 0.2102, 0.9771, 0.0893], ["C", "2i", 0.2555, 0.4715, 0.9644], ["C", "2i", 0.4505, 0.8555, 0.3256], ["N", "2i", 0.1803, 0.549, 0.8321], ["N", "2i", 0.2805, 0.8819, 0.2602], ["N", "2i", 0.3077, 0.7244, 0.5165], ["N", "2i", 0.471, 0.7597, 0.4823], ["H", "2i", 0.0683, 0.1005, 0.1019], ["H", "2i", 0.2024, 0.8659, 0.0169], ["H", "2i", 0.2807, 0.6555, 0.6354], ["H", "2i", 0.3118, 1.0373, 0.0235], ["H", "2i", 0.4468, 0.0903, 0.7445], ["S", "2i", 0.0369, 0.199, 0.626], ["S", "2i", 0.3646, 0.3664, 0.1462]], "relaxed_in": "r²SCAN+rVV10", "starting_structure": "a measured one from the Crystallography Open Database"}, "values": {"mean_charges_e": {"Ag": 0.5, "C": 0.69, "N": -1.09, "H": 0.18, "S": 0.1}, "charges_of_unlike_sites_e": {"C1": 0.78, "C2": 0.33, "C3": 0.54, "C4": 1.11, "N1": -1.42, "N2": -1.32, "N3": -0.87, "N4": -0.73, "H1": 0.08, "H2": 0.08, "H3": 0.54, "H4": 0.06, "H5": 0.15, "S1": -0.02, "S2": 0.21}, "mean_basin_volumes_Å3": {"Ag": 20.9, "C": 8.9, "N": 14.5, "H": 5.4, "S": 27.0}}, "ground_state": {"method": "r²SCAN+rVV10", "program": "our DFT code", "energy_above_hull_meV_per_atom": 205, "magnetic_order": "none"}, "notes_on_the_results": {"notes": ["The remaining notes are on the crystal's structure and ground state.", "The crystal's relaxation moved far from the starting structure.", "Its volume ends 8% smaller and its cell's c ends 7% shorter than in the measured structure from which it began. The calculation leaves out thermal and zero-point expansion."]}, "run_times": {"this_property": ["Our DFT code, r²SCAN+rVV10 single point with Bader charges (32 atoms, 120 k-points): 25 s on 16 vCPUs (AMD EPYC)."]}}